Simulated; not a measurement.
{"formula": "Tm(HCO2)3", "space_group": "R3m", "property": "piezoelectric response", "method": {"name": "r²SCAN, from the Berry phases and stresses of strained cells, the Born charges and the vibrations at Γ, at 0 K", "program": "our DFT code", "known_error": "In our tests of r²SCAN on three crystals like wurtzite, d₃₃ was 2 to 20% from the measured one, and a soft crystal's coefficients, or those whose electrons' and atoms' parts largely cancel, can be much further off; none of those tests used our PAW files with 4f in the core."}, "notes": ["The H nuclei's zero-point motion is left out, and can change the response greatly where a hydrogen bond is short or a group of atoms turns easily.", "The coefficients are the independent ones of one domain, in Voigt's notation, with x along a and y in the plane of a and b. e is for a held strain, and d for a free crystal. Both change sign in the inverted crystal.", "The remaining notes are on the crystal's structure and ground state.", "Tm is calculated as trivalent, with its 4f electrons held in the core, so their moment and levels are left out. Its PAW file is pslibrary's, regenerated with an added f projector that was set by agreement with VASP.", "Tm's empty 4f level may really lie below the conduction band, and narrow the gap.", "The gap in r²SCAN is usually too narrow, unless a real 4f level lies inside it."], "structure": {"cell": {"a": 10.248, "c": 3.908}, "sites": [["Tm", "3a", 0, 0, 0], ["H", "9b", 0.1613, 0.8387, 0.4809], ["C", "9b", 0.1794, 0.8206, 0.2134], ["O", "9b", 0.1302, 0.8698, 0.9833], ["O", "9b", 0.2497, 0.7503, 0.159]], "relaxed_in": "r²SCAN", "starting_structure": "a calculated one from the Materials Project"}, "values": {"largest_longitudinal_e_C_per_m2": 0.33, "largest_longitudinal_d_pC_per_N": 4.3, "largest_shear_d_pC_per_N": 8.5, "size_of_hydrostatic_d_pC_per_N": 1.5, "largest_longitudinal_g_mV_m_per_N": 61.7, "largest_thickness_coupling_k2_percent": 1.1, "largest_shear_thickness_coupling_k2_percent": 3.1, "largest_clamped_film_e31f_C_per_m2": 0.4, "largest_harvesting_figure_GPa": 2.4, "e_C_per_m2": {"e15": -0.13, "e22": 0.23, "e31": -0.02, "e33": -0.33}, "d_pC_per_N": {"d15": -4.7, "d22": 3.5, "d31": 0.5, "d33": -2.6}, "elastic_constants_GPa": {"C11": 166, "C12": 89.1, "C13": 58.9, "C33": 151, "C44": 40.0, "C14": -7.6}}, "ground_state": {"method": "r²SCAN", "program": "our DFT code", "energy_above_hull_meV_per_atom": 132, "magnetic_order_without_4f_moments": "none"}, "notes_on_the_results": {"notes": ["The longitudinal e is largest in size along c, at −0.33 C/m². Of that, +0.10 comes from the electrons with the atoms held, and −0.43 from the atoms' shifts, to which the vibration at 1388 cm⁻¹ (58% O and 38% C, by kinetic energy) gives −0.28.", "A plate's most nearly longitudinal thickness vibration has a coupling k² of up to 1.1%, with the plate's normal along c. Along it, the static permittivity with the cell held is 7.0, and the stiffness against stretching is 151 GPa. A shear thickness vibration's k² is up to 3.1%, with the normal along a. Its motion is along (x, y, z) = (0.00, 0.74, 0.68), with an e of 0.26 C/m² in size and a stiffness at zero field of 31.4 GPa. The static permittivity along that normal is 7.7.", "In a film that its substrate holds in the plane, the transverse coefficient e₃₁,f, which is the charge on its faces for a stretch in the plane, is up to 0.40 C/m² in size, with the film's normal along (x, y, z) = (0.00, −0.99, 0.11). With that normal, e₃₁,f is +0.40 C/m² for a stretch along (x, y, z) = (1.00, 0.00, 0.00), against +0.10 for one across that. Of the +0.40, −0.38 comes from the electrons with the atoms held, and +0.78 from the atoms' shifts. The harvesting figure e₃₁,f²/ε is up to 2.4 GPa, with the normal along (x, y, z) = (0.00, −0.99, 0.13), where the film's relative permittivity is 7.8.", "In size, the largest longitudinal d is 4.3 pC/N, along (x, y, z) = (0.00, −0.93, 0.36). The largest voltage coefficient g of a plate with electrodes on its faces, which is d over the free crystal's permittivity, both along its normal, is 61.7 mV m/N, along (x, y, z) = (0.00, −0.92, 0.39). The largest shear coefficient of any cut is 8.5 pC/N in size, with the field along a, and the shear in a plane that contains the field. The hydrostatic coefficient, which is the polarisation that an equal pressure on all sides gives, is 1.5 pC/N in size. For a field along the polar axis, in whichever sense gives the larger result, the least of the three principal strain coefficients is −0.5 pC/N. That is no further from zero than its error of 0.8 pC/N, so its sign isn't settled."]}, "run_times": {"this_property": ["Our DFT code, r²SCAN DFPT Γ-point phonons, permittivity and Born charges with their ground state (13 atoms, 112 k-points): 3.7 min on 16 vCPUs (Intel Xeon).", "Our DFT code, r²SCAN single point with Berry-phase polarisation, 5 runs (13 atoms, 7×7×7 k-mesh): 16 to 50 s each on 4 vCPUs, summing to 2.8 min.", "Together these used 70 vCPU-minutes."]}}